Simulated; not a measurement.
{"formula": "MgO", "crystal": "MgO", "space_group": "Fm-3m", "property": "how much a point defect lowers the lattice thermal conductivity", "of": {"defect": "Cu on Mg's site", "site": "4a (0, 0, 0)", "charge": -1, "unpaired_electrons": 0, "guest's_distance_from_that_site_in_r²SCAN_Å": 0.0, "masses_amu": {"Cu": 63.5, "Mg": 24.3}, "1e20_per_cm3_as_percent_of_the_atoms": 0.092}, "series": ["Defects on Mg's site in MgO, at a charge of −1, as scatterers of heat", "Cu on Mg's site in MgO, at each charge, as a scatterer of heat", "Cu on Mg's site in different crystals, at a charge of −1, as a scatterer of heat"], "method": {"programs": "VASP 6.6.1 for the forces, phono3py 4.13 for three-phonon scattering and the Boltzmann equation, FourPhonon 1.3 for four-phonon scattering, and our own scripts for the sum over the three lowest branches, isotope scattering (by Tamura's formula), relaxations, force constants and T-matrix", "steps": ["The defect's spin and starting structure were taken from a separate search of ours in VASP, among several structures. By that search's energies in r²SCAN, set against HSE06's band edges, this is its stable charge for Fermi levels from 3.86 to 6.54 eV above the valence-band top, in a gap of 6.54 eV.", "It was relaxed in r²SCAN in supercells of 64 and 216 sites, and from r²SCAN's structure in HSE06 and in PBEsol in 64, each at that method's own lattice constants, in a uniform background charge. Since one k-point can distort a defect in the small supercell, r²SCAN relaxed it there with 4 symmetric ones, and the force that one alone then leaves was taken out of the other two methods' relaxations. Its distances and stretching constants are given for the large supercell in r²SCAN, and for the small one in the other two.", "In each of those, force constants were calculated for the guest and its first neighbours, and for any far-moved or spin-bearing atoms and their neighbours, by moves of ±0.02 Å, with symmetry used for equivalent atoms. In r²SCAN's small supercell that was done for the nearest 19 atoms, out to about the second neighbours, and every method takes the outer ones' part from there. HSE06 and PBEsol take the change from the small supercell to the large one from r²SCAN. Further out, to about 8 Å, the change in the force constants comes from the defect's strain and the pure crystal's third-order constants.", "Each phonon's rate of scattering is the T-matrix's, which holds to all orders for one defect in an endless crystal (after Mingo and others, 2010). It's averaged over the defect's orientations, multiplied by the concentration, and added to the phonon's other rates. A rate that is given for a frequency is a weighted mean over the phonons within about 12% of it, each scaled to it as the fourth power (or within about 20% and as the square, for the pure crystal's). So near a sharp resonance it can be far from the rate at that very frequency. Mass and bonds interfere, so their separate parts don't add up to the whole. A resonance here is a frequency at which one scattering channel's phase shift rises through an odd multiple of π/2, where that channel scatters as strongly as it can. It may be sharp or very broad, and is counted only if the shift goes on by at least 0.1π before it falls back. The shifts are found with the crystal's spectrum smoothed over about 0.2% of its highest frequency, so a resonance that needs a sharper feature of that spectrum, such as a flat band's edge, isn't counted. In 200 tests on coarser grids of frequencies and wavevectors, 96% gave the same result within 3%. In the others the lowest resonance moved by up to 60%, or was found on only one grid.", "The pure crystal was relaxed in each method, at 0 K and with no thermal expansion. HSE06's was relaxed in r²SCAN with the hybrid's change in the forces and stress added, as found in a supercell of 64 atoms.", "Its harmonic force constants come from moving each atom by ±0.02 Å, in r²SCAN in a supercell of 216 atoms. HSE06's and PBEsol's are those, plus the method's own difference from r²SCAN in 64 atoms. Each supercell has one k-point, away from Γ, and a cutoff of 420 eV. The dipoles' long-range part has VASP's Born charges in PBEsol, and the electronic permittivity in r²SCAN from our DFT code. It's multiplied by 1.01 in HSE06 and 0.92 in PBEsol, as fitted to their distant force constants.", "Its third- and fourth-order constants were fitted to the forces in small, randomly shaken supercells, in r²SCAN and in PBEsol. HSE06 has no fit of its own. It takes r²SCAN's, with the third order multiplied by 0.98, the ratio of the two methods' cubic forces in one shaken supercell.", "The conductivity is the lattice's alone, with three-phonon, four-phonon and natural isotope scattering, and is a mean over directions unless one is named. Relaxation times were summed over a mesh of 29,791 wavevectors, except in the three lowest branches, which our own script summed over 6,000 distinct ones that crowd towards Γ. There the three- and four-phonon rates are interpolated, with the three-phonon ones near Γ calculated on meshes two and four times as fine. For longer waves than were calculated, both are taken to fall as the square of the frequency. What the full solution of the Boltzmann equation adds to the relaxation times' result was taken from a mesh of 9,261 wavevectors, and the tunnelling between branches was added."], "known_error": "This method missed our pass mark against measurements at 300 K. For 11 impurities that give few free carriers, r²SCAN's added thermal resistivity is typically off by a factor of 1.6, either way, where the mark was 1.5. The worst three are off by 2.5 to 3, and the conductivity itself typically by 22%. Of 21 pairs of their samples that differ clearly, 15 are in the right order. A twelfth impurity gave no result. No oxide is in that check. It's much worse for dopants that give free carriers. For five in Si, 3C-SiC and GaN, the measured added resistivity is typically four times r²SCAN's, and can be far more, probably because the carriers' own scattering is left out. So these values aren't those of a crystal with that many free carriers. The change in the force constants is cut off beyond the nearest atoms, in every method alike. Against r²SCAN's own forces for a frozen sound wave, on ten dopants, that put the bonds' part of the scattering off by about 10% in the middle of the acoustic band, and by a typical factor of 1.5 (2.7 at worst) at the lowest frequencies tested, either way. Against published calculations of 12 defects, r²SCAN's added resistivity is within 40% for nine. For three shallow dopants it's about two to four times smaller than theirs, which we haven't explained."}, "results": {"r²SCAN": {"mean_conductivity_at_300_K_without_free_carriers_W_per_m_K": {"pure": 50.4, "1e17 per cm³": 50.3, "1e18 per cm³": 50.1, "1e19 per cm³": 48.6, "1e20 per cm³": 40.3, "1e21 per cm³": 19.7}, "defects_per_cm3_that_lower_it_by": {"a tenth": 3.8e+19, "half": 5.5e+20}, "with_1e20_defects_per_cm3": {"fall_at_300_K_percent": 20, "added_thermal_resistivity_at_300_K_m_K_per_kW": 5.0, "conductivity_at_300_K_with_part_of_the_scattering_W_per_m_K": {"the change of mass alone": 42.8, "the change of the bonds alone": 41.3}, "other_conductivities_W_per_m_K": {"at 200 K": {"pure": 81.8, "with_defects": 57.6}, "at 400 K": {"pure": 36.0, "with_defects": 30.6}, "at 600 K": {"pure": 22.3, "with_defects": 20.1}, "with boundaries that limit free paths to 20 nm, at 300 K": {"pure": 19.7, "with_defects": 17.5}, "with boundaries that limit free paths to 100 nm, at 300 K": {"pure": 32.9, "with_defects": 27.4}, "with boundaries that limit free paths to 1000 nm, at 300 K": {"pure": 44.2, "with_defects": 35.2}}, "below_which_half_of_the_heat_is_carried_by_relaxation_times_at_300_K": {"frequency_THz": {"pure": 6.9}, "free_path_nm": {"pure": 33}}, "mean_scattering_rates_of_phonons_at_300_K_per_ns": {"2 THz": {"by_the_defects": 1.3, "by_their_mass_alone": 0.28, "by_their_bonds_alone": 0.28, "in_the_pure_crystal": 55}, "3 THz": {"by_the_defects": 180, "by_their_mass_alone": 2.0, "by_their_bonds_alone": 1.4, "in_the_pure_crystal": 140}, "4 THz": {"by_the_defects": 51, "by_their_mass_alone": 12, "by_their_bonds_alone": 7.3, "in_the_pure_crystal": 300}, "6 THz": {"by_the_defects": 29, "by_their_mass_alone": 170, "by_their_bonds_alone": 91, "in_the_pure_crystal": 330}, "8 THz": {"by_the_defects": 69, "by_their_mass_alone": 38, "by_their_bonds_alone": 72, "in_the_pure_crystal": 370}, "12 THz": {"by_the_defects": 100, "by_their_mass_alone": 18, "by_their_bonds_alone": 100, "in_the_pure_crystal": 540}}}, "lowest_resonance": {"frequency_THz": 3.2}, "the_guest's_neighbours": [{"to": "6 O", "distance_Å": 2.22, "stretching_constant_eV_per_Å2": 1.4}], "Mg's_neighbours_in_the_pure_crystal": [{"to": "6 O", "distance_Å": 2.1, "stretching_constant_eV_per_Å2": 1.4}], "principal_stiffnesses_against_moving_that_atom_alone_eV_per_Å2": {"Cu": [3.9, 3.9, 3.9], "Mg in the pure crystal": [12.3, 12.3, 12.3]}}, "HSE06": {"mean_conductivity_at_300_K_without_free_carriers_W_per_m_K": {"pure": 51.2, "1e17 per cm³": 51.2, "1e18 per cm³": 51.0, "1e19 per cm³": 49.5, "1e20 per cm³": 41.2, "1e21 per cm³": 20.4}, "defects_per_cm3_that_lower_it_by": {"a tenth": 3.9e+19, "half": 5.8e+20}, "with_1e20_defects_per_cm3": {"fall_at_300_K_percent": 20, "added_thermal_resistivity_at_300_K_m_K_per_kW": 4.7, "conductivity_at_300_K_with_part_of_the_scattering_W_per_m_K": {"the change of mass alone": 43.6, "the change of the bonds alone": 42.4}, "other_conductivities_W_per_m_K": {"at 200 K": {"pure": 83.3, "with_defects": 59.1}, "at 400 K": {"pure": 36.7, "with_defects": 31.3}, "at 600 K": {"pure": 22.6, "with_defects": 20.4}, "with boundaries that limit free paths to 20 nm, at 300 K": {"pure": 19.8, "with_defects": 17.7}, "with boundaries that limit free paths to 100 nm, at 300 K": {"pure": 33.2, "with_defects": 27.8}, "with boundaries that limit free paths to 1000 nm, at 300 K": {"pure": 44.8, "with_defects": 35.9}}, "below_which_half_of_the_heat_is_carried_by_relaxation_times_at_300_K": {"frequency_THz": {"pure": 6.8}, "free_path_nm": {"pure": 34}}, "mean_scattering_rates_of_phonons_at_300_K_per_ns": {"2 THz": {"by_the_defects": 1.3, "by_their_mass_alone": 0.29, "by_their_bonds_alone": 0.26, "in_the_pure_crystal": 53}, "3 THz": {"by_the_defects": 180, "by_their_mass_alone": 2.1, "by_their_bonds_alone": 1.3, "in_the_pure_crystal": 130}, "4 THz": {"by_the_defects": 53, "by_their_mass_alone": 12, "by_their_bonds_alone": 6.9, "in_the_pure_crystal": 290}, "6 THz": {"by_the_defects": 28, "by_their_mass_alone": 170, "by_their_bonds_alone": 93, "in_the_pure_crystal": 330}, "8 THz": {"by_the_defects": 65, "by_their_mass_alone": 37, "by_their_bonds_alone": 68, "in_the_pure_crystal": 370}, "12 THz": {"by_the_defects": 98, "by_their_mass_alone": 18, "by_their_bonds_alone": 97, "in_the_pure_crystal": 540}}}, "lowest_resonance": {"frequency_THz": 3.3}, "the_guest's_neighbours": [{"to": "6 O", "distance_Å": 2.21, "stretching_constant_eV_per_Å2": 1.3}], "Mg's_neighbours_in_the_pure_crystal": [{"to": "6 O", "distance_Å": 2.1, "stretching_constant_eV_per_Å2": 1.3}], "principal_stiffnesses_against_moving_that_atom_alone_eV_per_Å2": {"Cu": [3.9, 3.9, 3.9], "Mg in the pure crystal": [12.3, 12.3, 12.3]}}, "PBEsol": {"mean_conductivity_at_300_K_without_free_carriers_W_per_m_K": {"pure": 50.5, "1e17 per cm³": 50.5, "1e18 per cm³": 50.3, "1e19 per cm³": 48.7, "1e20 per cm³": 40.1, "1e21 per cm³": 19.1}, "defects_per_cm3_that_lower_it_by": {"a tenth": 3.6e+19, "half": 5.2e+20}, "with_1e20_defects_per_cm3": {"fall_at_300_K_percent": 21, "added_thermal_resistivity_at_300_K_m_K_per_kW": 5.2, "conductivity_at_300_K_with_part_of_the_scattering_W_per_m_K": {"the change of mass alone": 42.9, "the change of the bonds alone": 41.2}, "other_conductivities_W_per_m_K": {"at 200 K": {"pure": 81.1, "with_defects": 56.5}, "at 400 K": {"pure": 36.2, "with_defects": 30.5}, "at 600 K": {"pure": 22.3, "with_defects": 20.0}, "with boundaries that limit free paths to 20 nm, at 300 K": {"pure": 20.0, "with_defects": 17.8}, "with boundaries that limit free paths to 100 nm, at 300 K": {"pure": 33.5, "with_defects": 27.8}, "with boundaries that limit free paths to 1000 nm, at 300 K": {"pure": 44.8, "with_defects": 35.4}}, "below_which_half_of_the_heat_is_carried_by_relaxation_times_at_300_K": {"frequency_THz": {"pure": 6.9}, "free_path_nm": {"pure": 30}}, "mean_scattering_rates_of_phonons_at_300_K_per_ns": {"2 THz": {"by_the_defects": 2.9, "by_their_mass_alone": 0.32, "by_their_bonds_alone": 0.44, "in_the_pure_crystal": 55}, "3 THz": {"by_the_defects": 280, "by_their_mass_alone": 2.3, "by_their_bonds_alone": 2.7, "in_the_pure_crystal": 150}, "4 THz": {"by_the_defects": 20, "by_their_mass_alone": 14, "by_their_bonds_alone": 56, "in_the_pure_crystal": 290}, "6 THz": {"by_the_defects": 32, "by_their_mass_alone": 160, "by_their_bonds_alone": 43, "in_the_pure_crystal": 310}, "8 THz": {"by_the_defects": 80, "by_their_mass_alone": 33, "by_their_bonds_alone": 81, "in_the_pure_crystal": 350}, "12 THz": {"by_the_defects": 100, "by_their_mass_alone": 18, "by_their_bonds_alone": 100, "in_the_pure_crystal": 550}}}, "lowest_resonance": {"frequency_THz": 2.8}, "the_guest's_neighbours": [{"to": "6 O", "distance_Å": 2.21, "stretching_constant_eV_per_Å2": 1.0}], "Mg's_neighbours_in_the_pure_crystal": [{"to": "6 O", "distance_Å": 2.1, "stretching_constant_eV_per_Å2": 1.3}], "principal_stiffnesses_against_moving_that_atom_alone_eV_per_Å2": {"Cu": [2.9, 2.9, 2.9], "Mg in the pure crystal": [11.8, 11.8, 11.8]}}}, "agreement": "At 300 K, 1e20 of these defects per cm³ lower the mean conductivity by 20% in r²SCAN, 20% in HSE06 and 21% in PBEsol. So the methods agree closely on the added resistivity, whose largest value is 1.09 times the smallest. Beside that of the Mg that it replaces, the guest's mean stiffness is 68% lower in r²SCAN, 68% lower in HSE06 and 75% lower in PBEsol. In every method the changes of mass and of the bonds scatter about equally. The lowest resonance is at 3.2 THz in r²SCAN, 3.3 THz in HSE06 and 2.8 THz in PBEsol.", "structure": {"host": {"cell_in_Å": {"r²SCAN": {"a": 4.193}, "HSE06": {"a": 4.197}, "PBEsol": {"a": 4.208}}, "sites_in_r²SCAN": [["Mg", "4a", 0.0, 0.0, 0.0], ["O", "4b", 0.5, 0.5, 0.5]], "starting_structure": "a measured one from the Crystallography Open Database"}, "the_guest's_place_in_r²SCAN_as_fractions_of_the_cell": [0.0, 0.0, 0.0], "nearby_atoms_in_r²SCAN_in_Å_from_the_guest_with_x_along_a_and_y_in_the_plane_of_a_and_b": [["Cu", 0.0, 0.0, 0.0], ["O", 0.0, 0.0, 2.22], ["O", 0.0, 2.22, 0.0], ["O", -2.22, 0.0, 0.0], ["O", 2.22, 0.0, 0.0], ["O", 0.0, -2.22, 0.0], ["O", 0.0, 0.0, -2.22], ["Mg", 2.07, 2.07, 0.0], ["Mg", -2.07, -2.07, 0.0], ["Mg", -2.07, 0.0, -2.07], ["Mg", 0.0, 2.07, -2.07], ["Mg", 2.07, 0.0, 2.07], ["Mg", 0.0, -2.07, 2.07], ["Mg", 2.07, -2.07, 0.0], ["Mg", 0.0, -2.07, -2.07], ["Mg", 2.07, 0.0, -2.07], ["Mg", -2.07, 2.07, 0.0], ["Mg", -2.07, 0.0, 2.07], ["Mg", 0.0, 2.07, 2.07]]}, "notes": {"on all the methods": ["These values are for this defect alone, spread at random, with no clusters or precipitates. The higher concentrations may be far more than the crystal can dissolve.", "A charged defect comes with free carriers or with other defects that balance its charge, and their own scattering is left out, as is any heat that carriers conduct. For a shallow dopant, the free carriers can scatter more than the dopant does.", "The charge's pull on the ions is included only within the supercell. In 16 tests in r²SCAN, carrying it on to 11 Å by Coulomb's law typically raised the added resistivity by about 10% (from −4 to +21%), so it's probably a little low here, unless other charges screen that pull. The rates at the lowest frequencies typically rose by half, and at most nearly threefold, while some others fell. In 56 more tests it moved the lowest resonance by over 10% in about a tenth, and at most by a factor of two.", "Spin–orbit coupling is left out.", "In r²SCAN, the added resistivity at 1e20 per cm³ changes by 0.76% without the finest mesh of wavevectors, by relaxation times, and by 4.3% if the second neighbours' own force constants come from the strain alone.", "The pure crystal's own force constants and scattering rates were calculated once beforehand, in 138 core-hours, which the runs below leave out.", "VASP prints its BRMIX warning once in a charged cell's first, rough run, since that starts from neutral atoms' density. That one is harmless."]}, "run_times": ["r²SCAN relaxation in VASP, 2 runs (64 to 216 atoms): 585 to 1,702 s each on 32 vCPUs (AMD EPYC).", "r²SCAN relaxation in VASP (64 atoms): 120 s on 16 vCPUs (Intel Xeon).", "r²SCAN force constants in VASP (64 atoms): 420 s on 16 vCPUs (AMD EPYC).", "the change in the force constants, and the supercell's stability, 4 runs: 1 to 2 s each on 4 vCPUs (AMD EPYC, Intel Xeon).", "r²SCAN force constants in VASP (216 atoms): 2,160 s on 32 vCPUs (Intel Xeon).", "the T-matrix, and the Boltzmann equation in phono3py, 3 runs: 275 to 460 s each on 16 vCPUs (AMD EPYC, Intel Xeon).", "the scattering's phase shifts, for any resonances, 3 runs: 74 to 79 s each on 16 vCPUs (Intel Xeon).", "HSE06 relaxation in VASP (64 atoms): 164 s on 16 vCPUs (Intel Xeon).", "HSE06 force constants in VASP (64 atoms): 811 s on 16 vCPUs (Intel Xeon).", "PBEsol relaxation in VASP (64 atoms): 61 s on 16 vCPUs (AMD EPYC).", "PBEsol force constants in VASP (64 atoms): 128 s on 16 vCPUs (Intel Xeon)."]}